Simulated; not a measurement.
{"series": "Competing phases: rutile TiO₂ with 2 M for Ti and 2 F for O in 8 formula units, in the lowest arrangement found, stress-free", "what_changes": "M", "about": "These values are gathered from the members' own records, and the series may have further members that aren't given here. A pair of members is compared in the methods that have both. The methods disagree on it if two put it in opposite orders, each by more than any stated margin, and it's otherwise too close to tell if one is within that margin. Signs are counted likewise. A percentage is null where the mean size is within the margin. Agreement between methods doesn't show that they're right.", "quantities": [{"quantity": "the anatase phase's energy over the rutile one's, in meV per formula unit", "methods_and_checks": ["DFT in VASP at 0 K, in small ordered cells, from structures that the learned potential PET-MAD proposed. Each functional has its own relaxations, but for HSE06, which is on the r²SCAN+rVV10 structures. Of the checks against measurements that bear on such cells, r²SCAN+rVV10 passed none and missed 1, as the members' records say. A doped cell is one arrangement in one shape of cell, either of which can decide the sign of a change. Every method here puts undoped anatase, brookite and α-PbO₂-type TiO₂ below rutile, though all three are measured to lie above it."], "members": [{"member": "Al", "r²SCAN+rVV10": 54.3, "PBEsol": 3.8, "LDA": 31.7, "HSE06": -23.1}, {"member": "In", "note": "As the cell repeats, its added In atoms form endless sheets of sites under 4.7 Å apart.", "r²SCAN+rVV10": 64.7, "PBEsol": -3.8, "LDA": 23.0, "HSE06": -34.8}, {"member": "La", "note": "The rutile cell ends in another form in r²SCAN+rVV10 than in PBEsol and the LDA, so their values are for different structures, in which some distances differ by about 0.9 Å or more, even at one volume. The rutile cell is partly rebuilt, since in r²SCAN+rVV10 its framework has 4 bonds that the ideal phase lacks. The rutile cell is partly rebuilt, since in PBEsol and the LDA its framework has 2 bonds that the ideal phase lacks. The anatase cell is partly rebuilt, since its framework has 2 bonds that the ideal phase lacks. HSE06's energy for the rutile cell isn't for the form that r²SCAN+rVV10 kept, but for another of that functional's relaxed forms, which HSE06 puts 22 meV per formula unit lower.", "r²SCAN+rVV10": -168.5, "PBEsol": -157.4, "LDA": -180.7, "HSE06": -170.3}, {"member": "Sc", "note": "As the cell repeats, its added Sc atoms form endless rows of sites under 4.7 Å apart.", "r²SCAN+rVV10": 47.9, "PBEsol": -15.0, "LDA": 18.4, "HSE06": -40.5}, {"member": "Y", "note": "As the cell repeats, its added Y atoms form endless sheets of sites under 4.7 Å apart, with the arrangement that is lowest in r²SCAN+rVV10 and the LDA. The rutile cell ends in another form in PBEsol than in r²SCAN+rVV10 and the LDA, so their values are for different structures, in which some distances differ by about 1.8 Å or more, even at one volume. The rutile cell is partly rebuilt, since in PBEsol its framework has 2 bonds that the ideal phase lacks. The anatase cell is partly rebuilt, since its framework has 2 bonds that the ideal phase lacks.", "r²SCAN+rVV10": -107.3, "PBEsol": -118.8, "LDA": -125.9, "HSE06": -145.6}], "agreement": {"margin": 1.5, "all methods": {"on_each_member's_sign": {"agree": 2, "disagree": 3}, "on_each_pair's_order": {"agree": 9, "disagree": 1}}, "PBEsol against r²SCAN+rVV10": {"on_each_member's_sign": {"agree": 3, "disagree": 2}, "on_each_pair's_order": {"agree": 9, "disagree": 1}, "mean_difference": -36.5, "mean_absolute_difference_as_percent_of_the_mean_size": 46.2, "mean_absolute_difference_in_changes_between_members_as_percent_of_their_mean_size": 33.5}, "LDA against r²SCAN+rVV10": {"on_each_member's_sign": {"agree": 5, "disagree": 0}, "on_each_pair's_order": {"agree": 9, "disagree": 1}, "mean_difference": -24.9, "mean_absolute_difference_as_percent_of_the_mean_size": 28.1, "mean_absolute_difference_in_changes_between_members_as_percent_of_their_mean_size": 11.1}, "HSE06 against r²SCAN+rVV10": {"on_each_member's_sign": {"agree": 2, "disagree": 3}, "on_each_pair's_order": {"agree": 9, "disagree": 1}, "mean_difference": -61.1, "mean_absolute_difference_as_percent_of_the_mean_size": 69.0, "mean_absolute_difference_in_changes_between_members_as_percent_of_their_mean_size": 39.1}}}, {"quantity": "the α-PbO₂-type phase's energy over the rutile one's, in meV per formula unit", "methods_and_checks": ["DFT in VASP at 0 K, in small ordered cells, from structures that the learned potential PET-MAD proposed. Each functional has its own relaxations, but for HSE06, which is on the r²SCAN+rVV10 structures. Of the checks against measurements that bear on such cells, r²SCAN+rVV10 passed none and missed 1, as the members' records say. A doped cell is one arrangement in one shape of cell, either of which can decide the sign of a change. Every method here puts undoped anatase, brookite and α-PbO₂-type TiO₂ below rutile, though all three are measured to lie above it."], "members": [{"member": "Al", "r²SCAN+rVV10": 6.6, "PBEsol": 14.2, "LDA": 4.2, "HSE06": 33.6}, {"member": "In", "note": "As the cell repeats, its added In atoms form endless sheets of sites under 4.7 Å apart.", "r²SCAN+rVV10": -38.0, "PBEsol": -29.0, "LDA": -40.2, "HSE06": -19.0}, {"member": "La", "note": "The rutile cell ends in another form in r²SCAN+rVV10 than in PBEsol and the LDA, so their values are for different structures, in which some distances differ by about 0.9 Å or more, even at one volume. The rutile cell is partly rebuilt, since in r²SCAN+rVV10 its framework has 4 bonds that the ideal phase lacks. The rutile cell is partly rebuilt, since in PBEsol and the LDA its framework has 2 bonds that the ideal phase lacks. The α-PbO₂-type cell is partly rebuilt, since its framework has 4 bonds that the ideal phase lacks. HSE06's energy for the rutile cell isn't for the form that r²SCAN+rVV10 kept, but for another of that functional's relaxed forms, which HSE06 puts 22 meV per formula unit lower.", "r²SCAN+rVV10": -227.6, "PBEsol": -170.4, "LDA": -226.3, "HSE06": -146.8}, {"member": "Sc", "note": "As the cell repeats, its added Sc atoms form endless rows of sites under 4.7 Å apart.", "r²SCAN+rVV10": -32.5, "PBEsol": -21.9, "LDA": -34.4, "HSE06": -9.2}, {"member": "Y", "note": "As the cell repeats, its added Y atoms form endless sheets of sites under 4.7 Å apart, with the arrangement that is lowest in r²SCAN+rVV10 and the LDA. The rutile cell ends in another form in PBEsol than in r²SCAN+rVV10 and the LDA, so their values are for different structures, in which some distances differ by about 1.8 Å or more, even at one volume. The rutile cell is partly rebuilt, since in PBEsol its framework has 2 bonds that the ideal phase lacks. The α-PbO₂-type cell is partly rebuilt, since its framework has 4 bonds that the ideal phase lacks.", "r²SCAN+rVV10": -197.6, "PBEsol": -167.4, "LDA": -208.4, "HSE06": -153.3}], "agreement": {"margin": 1.5, "all methods": {"on_each_member's_sign": {"agree": 5, "disagree": 0}, "on_each_pair's_order": {"agree": 9, "disagree": 1}}, "PBEsol against r²SCAN+rVV10": {"on_each_member's_sign": {"agree": 5, "disagree": 0}, "on_each_pair's_order": {"agree": 10, "disagree": 0}, "mean_difference": 22.9, "mean_absolute_difference_as_percent_of_the_mean_size": 22.8, "mean_absolute_difference_in_changes_between_members_as_percent_of_their_mean_size": 19.0}, "LDA against r²SCAN+rVV10": {"on_each_member's_sign": {"agree": 5, "disagree": 0}, "on_each_pair's_order": {"agree": 10, "disagree": 0}, "mean_difference": -3.2, "mean_absolute_difference_as_percent_of_the_mean_size": 3.7, "mean_absolute_difference_in_changes_between_members_as_percent_of_their_mean_size": 3.9}, "HSE06 against r²SCAN+rVV10": {"on_each_member's_sign": {"agree": 5, "disagree": 0}, "on_each_pair's_order": {"agree": 9, "disagree": 1}, "mean_difference": 38.9, "mean_absolute_difference_as_percent_of_the_mean_size": 38.7, "mean_absolute_difference_in_changes_between_members_as_percent_of_their_mean_size": 22.8}}}]}